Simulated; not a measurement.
{"formula": "Mg3BiN", "space_group": "Pm-3m", "property": "electric field gradients and quadrupole couplings", "method": {"name": "r²SCAN", "program": "dft", "known_error": "In our tests on 74 crystals, 83 quadrupole couplings of various elements lay typically 10% from the measured ones, and within 25% four times in five, though small ones can be far off."}, "notes": ["The gradients are for atoms at rest. Vzz is the tensor's principal value of largest size. A coupling is the size of eQVzz/h, for the isotope's tabulated quadrupole moment Q (Stone, IAEA, INDC(NDS)-0833, 2021).", "Spin–orbit coupling is left out, which can move the gradients at and beside Bi. In our tests it moved some heavy elements' by next to nothing, and Bi's in Bi₂Se₃ by over half.", "The remaining notes are on the crystal's structure and ground state.", "Without spin–orbit coupling, the gap in r²SCAN of a compound of Pb, Bi or Po can be far wider than the real one, as it is in PbTe and Bi₂Te₃.", "With spin–orbit coupling a gap in r²SCAN is usually too narrow, so it needn't be nearer the real one than the gap without."], "structure": {"cell": {"a": 4.396}, "sites": [["Mg", "3c", 0, 0.5, 0.5], ["Bi", "1a", 0, 0, 0], ["N", "1b", 0.5, 0.5, 0.5]], "relaxed_in": "r²SCAN", "starting_structure": "a calculated one from the Open Quantum Materials Database"}, "values": {"sites": {"Mg": {"Vzz_1e21_V_per_m2": -3.65, "asymmetry": 0.0, "Vzz_axis": "along ⟨100⟩ (towards a neighbouring N)", "isotope": "25Mg", "quadrupole_coupling_size_MHz": 17.5, "highest_NQR_line_MHz": 5.26}, "Bi": {"Vzz_1e21_V_per_m2": 0.0}, "N": {"Vzz_1e21_V_per_m2": 0.0}}}, "ground_state": {"method": "r²SCAN", "program": "dft", "energy_above_hull_meV_per_atom": 0, "magnetic_order": "none"}, "notes_on_the_results": {"notes": ["Among the atoms of Mg, Vzz lies along 3 different directions."]}, "run_times": {"this_property": ["r²SCAN single point with electric field gradients (5 atoms, 500 k-points): 3 s on 4 vCPUs (AMD EPYC)."]}}